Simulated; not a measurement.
{"formula": "Bi2SiO5", "space_group": "Cmc2_1", "property": "core-level binding energy in X-ray photoemission", "of": {"line": "Bi 4f7/2"}, "method": {"name": "HSE06 without the valence electrons' spin–orbit coupling, with a core electron taken out of one atom in a supercell of 64 atoms, and the valence electrons relaxed (ΔSCF)", "program": "dft", "known_error": "In our tests without moments, this calculation in HSE06 put 15 measured lines of elements past Ti too low by 0.4 to 2.8 eV, so only differences between one element's crystals should be set against measurements."}, "notes": ["The hole leaves the supercell charged. The DFT code adds 0.47 eV for its periodic images, with the electrons' permittivity of 4.2 to 4.8 that it gives in r²SCAN.", "Counted from the valence band's top, an energy tells as much of that top as of the atom's charge, and a spectrum that is counted from the Fermi level would lie higher.", "The energies are the calculation's own, with no measured line to set their scale. In the supercell, the DFT code's search for a lower state of the electrons was off. Satellites, vibrations and surfaces are left out.", "The remaining notes are on the crystal's structure and ground state.", "With spin–orbit coupling a gap in r²SCAN is usually too narrow, so it needn't be nearer the real one than the gap without."], "structure": {"cell": {"a": 15.236, "b": 5.49, "c": 5.34}, "sites": [["Bi", "8b", 0.1654, 0.2186, 0], ["Si", "4a", 0, 0.3223, 0.4382], ["O", "4a", 0, 0.4777, 0.7036], ["O", "8b", 0.0909, 0.1741, 0.4179], ["O", "8b", 0.2512, 0.4864, 0.2248]], "relaxed_in": "r²SCAN", "starting_structure": "a calculated one from the Materials Project"}, "values": {"binding_energy_from_the_valence_band_top_eV": 155.36, "counted_from": "the valence band's top"}, "ground_state": {"method": "r²SCAN", "program": "dft", "energy_above_hull_meV_per_atom": 11, "magnetic_order": "none"}, "notes_on_the_results": {"notes": ["The same calculation in plain r²SCAN gives 157.10 eV. Part of that difference is the core's own, and alike in all of the element's crystals.", "The remaining notes are on the crystal's structure and ground state.", "Without spin–orbit coupling, a wide gap in r²SCAN of an oxide of Bi is typically within about 10% of the measured edge of absorption."]}, "run_times": {"this_property": ["HSE06 single point (16 atoms, 24 k-points): 17 s on 16 vCPUs (AMD EPYC).", "r²SCAN DFPT permittivity and Born charges with their ground state (16 atoms, 36 k-points, 36-point k-mesh for the density and further k-points of its own for the field's response): 9 s on 16 vCPUs (AMD EPYC).", "pydefect, image-charge correction: 2 s on 4 vCPUs (AMD EPYC).", "HSE06 ΔSCF core-level binding energy from a ground state and a spin-polarised core-hole run (64 atoms, 6 k-points): 12 min on 32 vCPUs (AMD EPYC).", "r²SCAN single point (16 atoms, 24 k-points): 8 s on 4 vCPUs (AMD EPYC).", "r²SCAN ΔSCF core-level binding energy from a ground state and a spin-polarised core-hole run (64 atoms, 6 k-points): 35 s on 16 vCPUs (AMD EPYC).", "Together these used 6.6 vCPU-hours."]}}